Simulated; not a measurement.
{"formula": "CoNiGa2", "space_group": "P4/mmm", "property": "orbital make-up of the electronic states", "method": {"name": "r²SCAN, with Löwdin's projections of the states", "program": "our DFT code", "known_error": "In our tests on 61 crystals, our DFT code and VASP agreed within 0.05 eV on a centre and 1 point on a share nine times in ten, but another choice of orbitals often changes a share by 10 to 60% of itself, and typically moves a centre by 0.1 eV, or by 0.3 for an early metal's d and 0.7 for a metal's p."}, "notes": ["Our DFT code projects the states on free atoms' orbitals, made orthogonal by Löwdin's method, and our own script averages over energy, so counts and shares are approximate.", "A shell's centre is the mean energy of the middle 80% of its filled states, over all its element's atoms, and its marks are the means around their 10% and 90% points. Its count includes its share of the bonds, so a formally empty shell has one too.", "Energies are from the Fermi level, and states are counted down to −12 eV, or −17 for Ga 4s and Ga 4p. A shell may have gaps between its marks, so its centre is a mean and needn't be a level. Weight in a distant band can pull a mark far out, and the centre too.", "Densities of states are of both spins, and are converged to about 5%, except beside narrow peaks and in dips. Those at the Fermi level are averaged over about 0.1 eV, so beside a steep edge they take in its tail.", "The rest of the states lies in shells that aren't named, such as most elements' outer s, or in no orbital, as between the atoms. Most metals' empty p shells aren't projected on, so their neighbours' counts and shares take in part of that weight.", "The remaining notes are on the crystal's structure and ground state.", "r²SCAN puts the magnetic metals Cr, Fe and Co too low in energy beside many of their compounds, so one that has been made can seem unstable, most of all where that element is among its competing phases.", "r²SCAN can give a metal moments that are too large, or that the real one lacks, and can choose the wrong order."], "values": {"filled_shells": {"Co 3d": {"electrons_per_atom": 8.0, "centre_eV": -2.12, "lower_mark_eV": -4.2, "upper_mark_eV": -0.8}, "Ni 3d": {"electrons_per_atom": 8.9, "centre_eV": -2.31, "lower_mark_eV": -4.0, "upper_mark_eV": -1.2}, "Ga 4s": {"electrons_per_atom": 1.1, "centre_eV": -7.9, "lower_mark_eV": -11.0, "upper_mark_eV": -4.3}, "Ga 4p": {"electrons_per_atom": 2.4, "centre_eV": -4.76, "lower_mark_eV": -9.4, "upper_mark_eV": -1.4}}, "states_at_the_fermi_level_per_eV_per_atom": 0.27, "mean_states_per_eV_per_atom_in_ranges_from_the_fermi_level": {"−1.5 to 0 eV": 0.75, "−0.3 to 0 eV": 0.31, "0 to 0.3 eV": 0.25, "0 to 1.5 eV": 0.37}, "shares_at_the_fermi_level_percent": {"Co 3d": 36, "Ga 4p": 27, "Ni 3d": 24, "Ga 4s": 5, "the rest": 8}, "states_at_the_fermi_level_per_eV_per_atom_of_its_element": {"Co 3d": 0.39, "Ni 3d": 0.26, "Ga 4s": 0.025, "Ga 4p": 0.15}}, "structure": {"cell": {"a": 4.023, "c": 2.937}, "sites": [["Co", "1a", 0, 0, 0], ["Ni", "1c", 0.5, 0.5, 0], ["Ga", "2e", 0, 0.5, 0.5]], "relaxed_in": "r²SCAN", "starting_structure": "a calculated one from the Alexandria database"}, "ground_state": {"method": "r²SCAN", "program": "our DFT code", "energy_above_hull_meV_per_atom": 26, "magnetic_order": "ferromagnetic"}, "notes_on_the_results": {"notes": ["Within 1.5 eV of the Fermi level the density of states, per eV and atom and averaged over about 0.1 eV, is highest (1.62) at the lower end of that range. Within 1.5 eV of the Fermi level it is lowest (0.24) at +0.25 eV."]}, "run_times": {"this_property": ["Our DFT code, r²SCAN single point with density of states (4 atoms, 972 k-points, 5,632-point k-mesh for the density of states, spin-polarised): 48 s on 4 vCPUs (AMD EPYC)."]}}